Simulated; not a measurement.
{"formula": "KGd(CO3)2", "space_group": "C2/c", "property": "electric field gradients and quadrupole couplings", "method": {"name": "r²SCAN", "program": "dft", "known_error": "In our tests on 74 crystals, none a known magnet or with a U, 83 quadrupole couplings lay typically 10% from the measured ones, but small ones can be far off, and in four salts with nearly degenerate d orbitals Fe's Mössbauer splittings were mostly 1.6 to 3 times too large."}, "notes": ["The gradients are for atoms at rest. Vzz is the tensor's principal value of largest size. A coupling is the size of eQVzz/h, for the isotope's tabulated quadrupole moment Q (Stone, IAEA, INDC(NDS)-0833, 2021). A site's number counts its element's sites in the structure's order.", "Spin–orbit coupling is left out, which can move the gradients at and beside Gd. In our tests it moved some heavy elements' by next to nothing, and Bi's in Bi₂Se₃ by over half.", "The gradient at Gd is less sure than the known error says: in our tests on three metals, Gd's was 0.4 to 1.6 times the measured one.", "The gradients are those of the magnetic state, whose order, uneven filling of the orbitals or slight distortion can give a site a gradient or an asymmetry that the structure's symmetry forbids. Where it makes a site's atoms differ, the largest is given. An NQR line leaves out the hyperfine field of that order, which would split it.", "The remaining notes are on the crystal's structure and ground state.", "The gap in r²SCAN is typically 20 to 30% too narrow, by our tests.", "r²SCAN can choose the wrong magnetic order, or give one to a crystal that really has none."], "caution": "Some of these results are doubtful; see the notes after them.", "values": {"sites": {"K": {"Vzz_1e21_V_per_m2": 0.72, "asymmetry": 0.64, "Vzz_axis": "along b", "isotope": "39K", "quadrupole_coupling_size_MHz": 1.06, "highest_NQR_line_MHz": 0.563}, "Gd": {"Vzz_1e21_V_per_m2": -7.05, "asymmetry": 1.0, "isotope": "155Gd", "quadrupole_coupling_size_MHz": 216, "highest_NQR_line_MHz": 125}, "C": {"Vzz_1e21_V_per_m2": 2.91, "asymmetry": 0.24}, "O1": {"Vzz_1e21_V_per_m2": 12.2, "asymmetry": 0.61, "isotope": "17O", "quadrupole_coupling_size_MHz": 7.58, "highest_NQR_line_MHz": 2.14}, "O2": {"Vzz_1e21_V_per_m2": -12.5, "asymmetry": 0.93, "isotope": "17O", "quadrupole_coupling_size_MHz": 7.76, "highest_NQR_line_MHz": 2.08}, "O3": {"Vzz_1e21_V_per_m2": 11.1, "asymmetry": 0.95, "isotope": "17O", "quadrupole_coupling_size_MHz": 6.87, "highest_NQR_line_MHz": 1.83}}}, "structure": {"cell": {"a": 8.458, "b": 9.683, "c": 6.962, "beta": 110.51}, "sites": [["K", "4e", 0, 0.1261, 0.25], ["Gd", "4e", 0, 0.5967, 0.25], ["C", "8f", 0.233, 0.3777, 0.2598], ["O", "8f", 0.0879, 0.3834, 0.1094], ["O", "8f", 0.173, 0.2277, 0.7151], ["O", "8f", 0.229, 0.0192, 0.6171]], "relaxed_in": "r²SCAN", "starting_structure": "a calculated one from the Materials Project"}, "ground_state": {"method": "r²SCAN", "program": "dft", "energy_above_hull_meV_per_atom": 0, "magnetic_order": "antiferromagnetic", "kind_of_order_is_decided_in_this_method": false}, "notes_on_the_results": {"notes": ["Where the asymmetry is near 1, Vzz's sign and axis say little.", "The remaining notes are on the crystal's structure and ground state.", "The magnetic order is undecided, since the lowest states are too close to rank with confidence."]}, "run_times": {"this_property": ["r²SCAN single point with electric field gradients (20 atoms, 160 k-points, spin-polarised): 52 s on 16 vCPUs (AMD EPYC)."]}}